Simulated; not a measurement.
{"material": "amorphous Dy₀.₆Zr₀.₄O₁.₇ on GaN", "family": "amorphous insulators on GaN and silicon carbide", "design": {"channel": "GaN", "host": "Dy", "guest": "Zr", "share": 0.4, "nitrogen": 0}, "what": "one cell of amorphous Dy₀.₆Zr₀.₄O₁.₇", "formula": "Dy22Zr15O63", "method": "Quenched from the melt with the learned potential PET-MAD, which also gave the vibrations, and relaxed with its cell in r²SCAN (our DFT code). The gap with vibrations is from one snapshot, so its difference from the gap at rest is noisy. A gap is at Γ. It passes over one filled level for every 20 anions, and up to as many empty ones that are spread over fewer than ten atoms. The optical permittivity is from r²SCAN in VASP.", "check_against_measurements": {"summary": "Barriers for holes were compared with 18 photoemission values from three groups, mostly of simple oxides on GaN. A change of insulator within one group's values was 0.63 eV off, against 1.03 eV for predicting no change, but among the metal oxides alone it was hardly better than predicting no change. Barriers for electrons failed the same check (1.6 eV off, no better than no change), and oxynitrides, the interface's own dipole and the other properties are unchecked.", "properties": {"barrier for holes": {"bar": "missed, with an error in a change of 0.63 eV, where 0.5 was allowed and predicting no change gives 1.03", "least_change_taken_as_resolved": "0.65 eV"}}, "failed": {"barrier for electrons": "an error in a change of 1.63 eV, against a bar of 0.50 and 1.60 for predicting no change"}}, "known_limit": "Against 12 measured cases on GaN and SiC, ten of this method's conduction edges were within about 0.8 eV, as often high as low. MgO's was about 3 eV too low, and that of an oxide of Al and Ti 1.5 eV too high. So a change in the barrier for electrons between insulators was no better than predicting none. Where our DFT code holds a lanthanide's 4f shell in the core, it uses pslibrary's PAW files with an added f projector. That projector was set by agreement with VASP, so a repeat in VASP isn't wholly independent.", "caveats": ["The learned potential treated Dy as Y. DFT has Dy with its 4f shell in the core, so the edges leave out any 4f levels.", "By our own rule, a cell is partly crystallised if its cations' strongest Bragg peak is over half a perfect crystal's. Glassy ones have 0.15 to 0.4 of it, and some lie between.", "The hybrid's gaps of these glasses can miss those of real films by about 2 eV either way. Silica's is 9.9 eV against a measured 8.9 (Afanas'ev and Stesmans, 2000), and MgO's barriers on GaN are 2.3 eV for holes and 0.1 for electrons, against a measured 1.2 and 2.8 (Supardan and colleagues, 2019)."], "quench_ps": 13.8, "partly_crystallised": true, "density_g_cm3": 6.781, "optical_permittivity_zz": 3.934, "gap_ev": {"r2scan": 4.409, "hse06": 5.421, "dielectric_dependent_pbe0": 6.205, "dielectric_dependent_pbe0_with_vibrations": 5.959}, "cations": {"Dy": {"anions_around": 6.591, "median_bond_angstrom": 2.295}, "Zr": {"anions_around": 5.8, "median_bond_angstrom": 2.095}}, "largest_force_left_ev_angstrom": 0.044, "structure_from_learned_potential": {"lattice_angstrom": [[11.334, 0.0, 0.0], [0.0, 11.334, 0.0], [0.0, 0.0, 11.334]], "sites_fractional": [["Dy", 0.1256, 0.3819, 0.9152], ["O", 0.622, 0.8033, 0.7294], ["O", 0.9039, 0.9046, 0.2636], ["Zr", 0.2393, 0.5876, 0.1271], ["Dy", 0.4802, 0.9435, 0.728], ["Zr", 0.7378, 0.3278, 0.2972], ["Zr", 0.5019, 0.1891, 0.3512], ["Dy", 0.0389, 0.3815, 0.4442], ["O", 0.033, 0.0935, 0.9429], ["O", 0.7409, 0.4738, 0.8489], ["O", 0.993, 0.486, 0.7866], ["Dy", 0.2266, 0.0797, 0.8764], ["O", 0.9128, 0.6389, 0.2878], ["O", 0.2573, 0.9381, 0.7372], ["O", 0.3069, 0.1659, 0.0206], ["Zr", 0.6755, 0.499, 0.0152], ["Dy", 0.2914, 0.3, 0.6492], ["O", 0.1509, 0.0445, 0.2323], ["Dy", 0.1375, 0.5693, 0.6674], ["Zr", 0.673, 0.0713, 0.1096], ["O", 0.7799, 0.8462, 0.5176], ["O", 0.1546, 0.2144, 0.7585], ["O", 0.9536, 0.9561, 0.6786], ["O", 0.5343, 0.3541, 0.2664], ["Zr", 0.9223, 0.9382, 0.4298], ["Dy", 0.9594, 0.6665, 0.9034], ["O", 0.3715, 0.0381, 0.3634], ["O", 0.1339, 0.4923, 0.2926], ["Zr", 0.6684, 0.6333, 0.761], ["Dy", 0.1218, 0.858, 0.6219], ["Dy", 0.0233, 0.9671, 0.0979], ["O", 0.4975, 0.1195, 0.1654], ["Zr", 0.2114, 0.1068, 0.3798], ["O", 0.6151, 0.7185, 0.3738], ["Dy", 0.5703, 0.4158, 0.5729], ["Dy", 0.4031, 0.3049, 0.1062], ["O", 0.6921, 0.1577, 0.2655], ["Dy", 0.4015, 0.5179, 0.8532], ["O", 0.6517, 0.2781, 0.455], ["O", 0.4363, 0.884, 0.9073], ["Dy", 0.8106, 0.7602, 0.1575], ["O", 0.8313, 0.7245, 0.765], ["O", 0.1687, 0.7194, 0.2273], ["O", 0.9388, 0.811, 0.0275], ["O", 0.7486, 0.5263, 0.6198], ["Zr", 0.0877, 0.6638, 0.372], ["Dy", 0.5123, 0.7748, 0.0461], ["O", 0.4583, 0.5328, 0.4528], ["O", 0.6857, 0.1664, 0.9537], ["O", 0.4395, 0.8553, 0.5518], ["O", 0.585, 0.0574, 0.4568], ["O", 0.4607, 0.3634, 0.7349], ["Zr", 0.5642, 0.2456, 0.829], ["O", 0.4346, 0.8521, 0.2039], ["O", 0.5731, 0.6236, 0.9146], ["Zr", 0.7865, 0.8825, 0.6881], ["Dy", 0.5147, 0.8894, 0.3815], ["O", 0.9723, 0.3299, 0.0254], ["O", 0.9934, 0.5548, 0.5098], ["O", 0.0927, 0.0002, 0.4799], ["O", 0.7036, 0.4959, 0.3731], ["O", 0.311, 0.2456, 0.283], ["O", 0.8914, 0.2354, 0.7884], ["O", 0.8575, 0.0939, 0.5026], ["O", 0.2187, 0.4454, 0.5363], ["O", 0.2381, 0.442, 0.7752], ["Dy", 0.0073, 0.1504, 0.6414], ["O", 0.6742, 0.0282, 0.6988], ["Dy", 0.8142, 0.6399, 0.4642], ["Dy", 0.9454, 0.4764, 0.156], ["O", 0.8315, 0.5948, 0.0399], ["Dy", 0.2587, 0.7947, 0.8783], ["O", 0.5336, 0.3731, 0.9657], ["Dy", 0.3295, 0.0059, 0.1448], ["O", 0.0925, 0.7354, 0.7755], ["O", 0.2046, 0.7, 0.515], ["O", 0.6211, 0.6249, 0.1411], ["Zr", 0.8901, 0.1908, 0.9623], ["O", 0.9922, 0.7826, 0.4736], ["O", 0.9188, 0.3155, 0.5767], ["Zr", 0.8516, 0.3988, 0.7172], ["O", 0.3386, 0.6681, 0.0048], ["O", 0.3151, 0.6613, 0.7439], ["O", 0.6673, 0.8938, 0.1041], ["O", 0.7526, 0.3884, 0.1302], ["O", 0.8529, 0.0791, 0.0964], ["O", 0.284, 0.4306, 0.0186], ["O", 0.4201, 0.2827, 0.4926], ["Dy", 0.3198, 0.4185, 0.3745], ["O", 0.4406, 0.1309, 0.7856], ["O", 0.2019, 0.9294, 0.01], ["Dy", 0.396, 0.6759, 0.5736], ["O", 0.3825, 0.5333, 0.225], ["O", 0.0842, 0.5549, 0.0274], ["O", 0.912, 0.3487, 0.3045], ["Zr", 0.7019, 0.1414, 0.5604], ["O", 0.1478, 0.225, 0.5017], ["O", 0.5248, 0.5757, 0.6803], ["Zr", 0.5566, 0.5685, 0.3012], ["O", 0.6762, 0.2793, 0.6886]]}, "structure_after_r2scan": {"lattice_angstrom": [[11.221, -0.192, -0.049], [-0.192, 11.591, -0.314], [-0.049, -0.314, 11.216]], "sites_fractional": [["Dy", 0.1119, 0.3863, 0.901], ["O", 0.6049, 0.7825, 0.6884], ["O", 0.9175, 0.9006, 0.2708], ["Zr", 0.2411, 0.5789, 0.1203], ["Dy", 0.4775, 0.9435, 0.7361], ["Zr", 0.7284, 0.3417, 0.2941], ["Zr", 0.502, 0.1902, 0.3449], ["Dy", 0.0317, 0.3751, 0.4464], ["O", 0.0185, 0.0865, 0.9351], ["O", 0.7336, 0.4735, 0.8477], ["O", 0.9909, 0.4933, 0.7803], ["Dy", 0.2096, 0.0801, 0.8787], ["O", 0.9208, 0.639, 0.2909], ["O", 0.2698, 0.9396, 0.7569], ["O", 0.3078, 0.1624, 0.0191], ["Zr", 0.675, 0.5087, 0.0186], ["Dy", 0.2828, 0.3043, 0.6474], ["O", 0.1432, 0.0482, 0.2329], ["Dy", 0.1497, 0.577, 0.6639], ["Zr", 0.6703, 0.0698, 0.1093], ["O", 0.7957, 0.8218, 0.5063], ["O", 0.1542, 0.2189, 0.7633], ["O", 0.943, 0.9618, 0.6657], ["O", 0.5299, 0.3547, 0.2691], ["Zr", 0.9421, 0.9258, 0.4421], ["Dy", 0.9632, 0.6717, 0.8988], ["O", 0.3664, 0.0476, 0.3577], ["O", 0.1332, 0.4866, 0.2869], ["Zr", 0.6689, 0.6333, 0.7605], ["Dy", 0.1845, 0.853, 0.5994], ["Dy", 0.0133, 0.9733, 0.0966], ["O", 0.496, 0.1221, 0.161], ["Zr", 0.2078, 0.1135, 0.3813], ["O", 0.5421, 0.7206, 0.3982], ["Dy", 0.5628, 0.4032, 0.5781], ["Dy", 0.3969, 0.3094, 0.1041], ["O", 0.691, 0.1714, 0.2593], ["Dy", 0.4027, 0.5222, 0.8519], ["O", 0.6541, 0.278, 0.4549], ["O", 0.4506, 0.8794, 0.9144], ["Dy", 0.8171, 0.7593, 0.1649], ["O", 0.8223, 0.7396, 0.7756], ["O", 0.1835, 0.7099, 0.2301], ["O", 0.9378, 0.8101, 0.0308], ["O", 0.7507, 0.5242, 0.6228], ["Zr", 0.1021, 0.6542, 0.3703], ["Dy", 0.5169, 0.7781, 0.0561], ["O", 0.4592, 0.517, 0.4616], ["O", 0.6879, 0.1657, 0.9546], ["O", 0.3904, 0.8707, 0.5569], ["O", 0.5847, 0.0577, 0.4427], ["O", 0.4563, 0.3542, 0.7399], ["Zr", 0.567, 0.2502, 0.8338], ["O", 0.4243, 0.8656, 0.1997], ["O", 0.5813, 0.6326, 0.9192], ["Zr", 0.7848, 0.8793, 0.6763], ["Dy", 0.4813, 0.8977, 0.3852], ["O", 0.9812, 0.3262, 0.0352], ["O", 0.0021, 0.5509, 0.512], ["O", 0.1166, 0.9952, 0.4889], ["O", 0.7011, 0.5114, 0.373], ["O", 0.3042, 0.2442, 0.2776], ["O", 0.9036, 0.2521, 0.7982], ["O", 0.861, 0.0817, 0.4927], ["O", 0.2115, 0.435, 0.5337], ["O", 0.2369, 0.4512, 0.7706], ["Dy", 0.0013, 0.1509, 0.6453], ["O", 0.6755, 0.0181, 0.6793], ["Dy", 0.835, 0.6291, 0.4729], ["Dy", 0.9455, 0.4801, 0.1548], ["O", 0.8363, 0.597, 0.0404], ["Dy", 0.2637, 0.7961, 0.8847], ["O", 0.5329, 0.3806, 0.9722], ["Dy", 0.3242, 0.0143, 0.1422], ["O", 0.1007, 0.7379, 0.7735], ["O", 0.2321, 0.68, 0.5055], ["O", 0.6247, 0.6345, 0.1554], ["Zr", 0.8868, 0.1924, 0.9676], ["O", 0.0241, 0.779, 0.4806], ["O", 0.906, 0.3059, 0.5744], ["Zr", 0.8458, 0.3982, 0.7182], ["O", 0.3417, 0.6639, 0.004], ["O", 0.3265, 0.6703, 0.7402], ["O", 0.6741, 0.8946, 0.1142], ["O", 0.7508, 0.3981, 0.1268], ["O", 0.8511, 0.0849, 0.1014], ["O", 0.277, 0.4245, 0.012], ["O", 0.4132, 0.2783, 0.4912], ["Dy", 0.3151, 0.4147, 0.3734], ["O", 0.4549, 0.1256, 0.7914], ["O", 0.1934, 0.9344, 0.0085], ["Dy", 0.433, 0.6814, 0.5742], ["O", 0.3822, 0.5222, 0.2224], ["O", 0.083, 0.5572, 0.021], ["O", 0.9033, 0.3635, 0.3046], ["Zr", 0.7075, 0.1393, 0.5496], ["O", 0.1321, 0.2227, 0.5053], ["O", 0.5213, 0.5589, 0.6902], ["Zr", 0.5458, 0.5701, 0.3083], ["O", 0.6779, 0.2728, 0.69]]}, "run_times": ["r²SCAN and HSE06 on the channel's crystal in our DFT code (4 atoms): 11 s on 16 vCPUs (Intel Xeon).", "melt, quench and vibrations of the glass with PET-MAD, 6 runs (100 atoms): 1,843 to 2,062 s each on 4 vCPUs (AMD EPYC).", "r²SCAN relaxation of the glass in our DFT code, 6 runs (100 atoms): 295 to 882 s each on 16 vCPUs (Intel Xeon).", "levels of the glass in our DFT code, once with HSE06 and twice with dielectric-dependent PBE0, 6 runs (100 atoms): 363 to 774 s each on 16 vCPUs (Intel Xeon).", "melt and quench of the insulator on the channel with PET-MAD, 10 runs (285 atoms): 1,331 to 2,233 s each on 16 vCPUs (AMD EPYC).", "r²SCAN relaxation of the stack in our DFT code, 10 runs (375 atoms): 444 to 1,521 s each on 16 vCPUs (Intel Xeon)."]}